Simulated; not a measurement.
{"material": "amorphous SiO₂/largely crystalline HfO₂ with an oxide layer of 75% Ti and 25% Ge", "family": "dipole layers between amorphous silica and largely crystalline hafnia", "design": {"dopant": "Ti", "codopant": "Ge", "share": 25}, "added_cations_1e14_per_cm2": {"Ge": 1.81, "Ti": 5.44}, "method": "Learned potentials made this structure. NEP89 quenched the two films, and PET-MAD relaxed them, and then, with every mass set to 25 u, melted the middle of the stack at 5000 K, held it at 3200 K for 4.5 ps, cooled it to 1400 K in 9 ps and then to 100 K, and relaxed it. r²SCAN at 500 eV (PAW, Γ point, dipole correction) then relaxed it for up to 12 steps, towards 0.12 eV/Å. Atoms tagged 0 stayed where the potentials put them, and those tagged 2 moved as one body. The undoped stacks' and crystalline oxides' values were calculated beforehand in the DFT code, with the same PAW files. A threshold shift is the vacuum step of a blank, which is the same stack with a layer of HfO₂, less this stack's.", "check_against_measurements": "This method missed its check: for six elements, differences between mean shifts were 0.32 V off, where 0.25 was allowed and predicting no change gives 0.44. That supports a large change's direction, and not its size. The other quantities are unchecked. No measured shift was compared for Ge. Measured with Ti alone, in other stacks: about +0.25 V for 1 nm of its oxide (Maeng et al., Applied Physics Letters 96, 082905, 2010).", "limits": "There is no silicon channel, gate metal or fixed charge, and the layer was put at the interface by hand. The potentials have no explicit long-range electrostatics. PET-MAD's energies favour large dipoles more than r²SCAN's do, so it probably exaggerates differences between layers. The slab's free faces can set its gap. The melt's height is fixed by an assumed volume for each oxide, which the added thickness mostly repeats.", "note": "This is one small glass. Its step scatters from glass to glass by 0.6 to 1.2 V, depending on the layer, so only the mean of many is a prediction. A state's shares are as the DFT code divides it among the atoms, and another division would give other shares.", "zero_of_the_shifts": "The blank only adds HfO₂ to HfO₂, which should shift nothing, yet its vacuum step lies 0.26 ± 0.05 V from that of the stack with no layer, for an unknown cause. So the zero of these shifts is unsure by about that much, and those from the blank were mostly more negative than the measured ones. This layer's mean shift is negative from the blank and positive from the stack with no layer, so the calculation doesn't show which way it moves a threshold.", "threshold_shift_of_all_cells_V": {"mean": -0.078, "standard_error": 0.054, "cells": 124, "mean_from_the_stack_with_no_layer": 0.187}, "r2SCAN": {"vacuum_step_hafnia_less_silica_eV": -0.889, "slab_gap_eV": 3.333, "highest_filled_state_shares": {"O": 0.95, "Si": 0.0, "Hf": 0.05, "Ge": 0.0, "Ti": 0.0}, "lowest_empty_state_shares": {"O": 0.2, "Si": 0.01, "Hf": 0.03, "Ge": 0.0, "Ti": 0.77}, "threshold_shift_V": -1.038, "largest_force_left_eV_per_angstrom": 0.08, "dopants": {"Ge": {"effective_coordination_number": 3.86, "oxygen_bond_angstrom": 1.751, "share_of_its_oxygens_on_Si": 0.38, "share_of_its_oxygens_on_Hf": 0.5}, "Ti": {"effective_coordination_number": 4.19, "oxygen_bond_angstrom": 1.857, "share_of_its_oxygens_on_Si": 0.43, "share_of_its_oxygens_on_Hf": 0.52}}, "Si_O_Si_bridges": 39, "oxygens_on_one_Si": 17, "O_O_bonds": 0}, "structure_from_the_learned_potentials": {"cell_angstrom": [10.5, 10.5, 29.0], "elements": "O O O O Si O O Si Si Si O O Si O O O O Si Si O O O O O Si Si O Si O O O O O Si Si Si O Si Si Si Si O O O O O O Si O O O O O O O O O O Si Si Si O O Si O O Si O O O Si O O O O O Hf O O Hf O O O O Hf O O O O O O O Hf O Hf O Hf O O Hf O O Hf Hf Hf Hf O Hf Hf O O Hf O O Hf O O O O O O Hf Hf O Hf O O O O O Hf Hf Hf O O Hf O Hf O O Hf O O O O Ge Ge Ti Ti O Ti Ti O O O O O O O Ti O O O O O O Ti O", "tags": "101101000001100010010001011001010111111110001101100101011110111010010001211112222122122111112211122211121112211212122121211121121212222212211222111111111111111111111111", "positions_angstrom": [[0.822, 5.5, 10.91], [8.428, 9.501, 7.458], [1.306, 2.398, 9.586], [2.257, 6.63, 15.028], [6.46, 1.243, 5.981], [9.295, 9.516, 12.971], [7.334, 5.438, 5.698], [0.918, 10.482, 6.495], [5.293, 10.36, 8.226], [8.407, 6.592, 6.156], [3.147, 2.494, 6.064], [8.975, 5.188, 12.168], [5.838, 4.758, 14.24], [2.041, 4.934, 6.034], [6.105, 4.55, 7.948], [6.341, 0.931, 7.574], [5.014, 10.218, 9.818], [0.314, 2.493, 8.308], [7.405, 8.448, 8.153], [2.612, 8.951, 9.746], [0.814, 1.424, 7.218], [8.409, 8.034, 5.326], [5.873, 8.886, 7.764], [4.696, 5.202, 10.23], [0.693, 5.272, 6.902], [3.636, 9.871, 10.588], [2.995, 1.004, 10.697], [3.574, 0.929, 6.109], [9.287, 2.164, 8.701], [4.884, 2.642, 9.665], [3.861, 0.274, 7.585], [3.939, 0.967, 14.89], [2.281, 0.068, 5.597], [1.031, 9.044, 9.265], [9.164, 8.629, 14.364], [10.418, 4.53, 11.904], [9.556, 7.065, 14.161], [0.196, 6.114, 9.52], [8.913, 3.468, 9.814], [1.55, 6.151, 16.438], [1.249, 1.2, 10.677], [7.872, 6.982, 7.648], [10.147, 10.115, 5.547], [5.003, 0.852, 5.311], [3.771, 9.521, 12.1], [0.124, 7.762, 9.735], [0.218, 3.897, 7.567], [4.167, 2.23, 11.056], [0.225, 1.658, 14.78], [9.927, 5.966, 6.131], [1.153, 6.205, 8.13], [5.56, 4.581, 12.648], [7.592, 0.254, 5.321], [10.25, 9.456, 15.21], [3.555, 4.084, 8.075], [8.061, 0.598, 11.14], [3.479, 6.113, 12.625], [3.376, 3.513, 11.677], [3.664, 6.688, 14.183], [6.264, 4.364, 6.316], [4.223, 4.937, 11.775], [0.555, 10.388, 10.05], [9.364, 5.069, 9.345], [4.898, 4.13, 8.988], [7.464, 3.256, 10.472], [6.743, 2.852, 5.866], [3.355, 4.049, 6.449], [0.61, 4.19, 13.307], [0.94, 9.397, 7.699], [4.732, 4.597, 5.761], [8.635, 9.6, 5.848], [7.544, 8.654, 9.778], [4.589, 9.529, 21.874], [6.018, 0.896, 19.592], [8.175, 6.221, 17.893], [6.051, 8.038, 19.867], [4.441, 8.362, 18.501], [7.358, 0.783, 23.633], [2.06, 9.528, 21.667], [0.818, 2.53, 23.256], [7.358, 7.785, 23.645], [3.335, 8.506, 16.884], [7.358, 4.278, 23.639], [4.915, 4.284, 23.682], [1.681, 9.187, 16.086], [4.915, 7.778, 23.684], [4.594, 2.532, 21.868], [8.387, 4.293, 19.874], [1.036, 10.375, 17.44], [9.185, 3.569, 15.709], [3.053, 4.523, 19.938], [4.336, 8.136, 14.287], [6.063, 2.53, 23.262], [9.837, 9.529, 21.876], [4.272, 4.604, 18.389], [5.745, 3.332, 15.035], [7.035, 2.613, 19.552], [4.916, 0.782, 23.684], [7.309, 6.038, 21.684], [6.062, 9.529, 23.265], [4.629, 5.594, 14.917], [0.617, 0.456, 19.942], [4.787, 9.987, 13.756], [0.813, 6.03, 23.258], [9.983, 0.83, 18.324], [9.289, 4.305, 17.764], [7.785, 8.626, 15.226], [3.475, 7.78, 22.153], [6.058, 6.031, 23.265], [0.853, 8.118, 19.52], [8.521, 0.929, 19.892], [8.722, 7.782, 22.167], [2.598, 5.811, 17.662], [7.308, 9.531, 21.68], [6.927, 6.154, 19.54], [4.592, 6.032, 21.865], [10.17, 4.284, 23.686], [8.695, 9.395, 18.102], [2.111, 7.783, 23.631], [6.092, 9.44, 17.7], [9.838, 6.033, 21.872], [1.818, 6.144, 19.647], [9.632, 7.566, 18.41], [3.341, 9.978, 19.312], [3.478, 4.281, 22.15], [5.804, 4.268, 19.656], [0.044, 5.707, 18.843], [2.065, 2.532, 21.667], [3.317, 7.478, 19.997], [2.112, 4.277, 23.624], [7.135, 9.757, 19.562], [3.48, 0.78, 22.15], [8.726, 4.282, 22.165], [10.171, 0.781, 23.685], [9.841, 2.534, 21.872], [0.817, 9.528, 23.257], [8.543, 7.654, 20.078], [8.728, 0.781, 22.162], [2.111, 0.778, 23.621], [5.272, 6.342, 18.194], [7.616, 2.321, 15.524], [2.062, 6.036, 21.672], [10.169, 7.778, 23.689], [7.314, 2.536, 21.678], [7.275, 5.436, 14.43], [8.262, 6.29, 13.258], [1.718, 9.662, 19.802], [7.356, 9.928, 16.427], [7.72, 9.251, 11.584], [7.528, 7.514, 12.317], [3.961, 2.588, 15.578], [0.53, 3.463, 14.964], [6.414, 9.817, 12.667], [7.483, 3.125, 17.61], [0.516, 4.928, 16.309], [7.823, 2.292, 13.487], [0.873, 1.224, 12.206], [9.967, 3.214, 11.058], [8.548, 0.884, 16.632], [7.201, 1.942, 11.845], [4.234, 2.942, 17.329], [5.262, 1.644, 12.06], [0.656, 7.484, 16.815], [1.951, 9.961, 14.211], [10.33, 2.728, 18.197], [2.39, 3.355, 15.215], [0.412, 0.228, 13.728], [6.43, 0.496, 15.304]]}, "structure_after_r2SCAN": {"cell_angstrom": [10.5, 10.5, 29.0], "elements": "O O O O Si O O Si Si Si O O Si O O O O Si Si O O O O O Si Si O Si O O O O O Si Si Si O Si Si Si Si O O O O O O Si O O O O O O O O O O Si Si Si O O Si O O Si O O O Si O O O O O Hf O O Hf O O O O Hf O O O O O O O Hf O Hf O Hf O O Hf O O Hf Hf Hf Hf O Hf Hf O O Hf O O Hf O O O O O O Hf Hf O Hf O O O O O Hf Hf Hf O O Hf O Hf O O Hf O O O O Ge Ge Ti Ti O Ti Ti O O O O O O O Ti O O O O O O Ti O", "tags": "101101000001100010010001011001010111111110001101100101011110111010010001211112222122122111112211122211121112211212122121211121121212222212211222111111111111111111111111", "positions_angstrom": [[0.892, 5.501, 10.859], [8.428, 9.501, 7.458], [1.368, 2.396, 9.537], [2.489, 6.763, 14.86], [6.46, 1.243, 5.981], [9.549, 9.505, 12.852], [7.334, 5.438, 5.698], [0.918, 10.482, 6.495], [5.293, 10.36, 8.226], [8.407, 6.592, 6.156], [3.147, 2.494, 6.064], [9.082, 5.168, 12.164], [5.993, 4.787, 14.145], [2.041, 4.934, 6.034], [6.105, 4.55, 7.948], [6.341, 0.931, 7.574], [5.072, 10.264, 9.812], [0.314, 2.493, 8.308], [7.405, 8.448, 8.153], [2.666, 8.964, 9.739], [0.814, 1.424, 7.218], [8.409, 8.034, 5.326], [5.873, 8.886, 7.764], [4.743, 5.25, 10.172], [0.693, 5.272, 6.902], [3.7, 9.883, 10.578], [3.057, 1.015, 10.708], [3.574, 0.929, 6.109], [9.287, 2.164, 8.701], [4.913, 2.66, 9.699], [3.861, 0.274, 7.585], [4.058, 0.855, 14.905], [2.281, 0.068, 5.597], [1.076, 9.049, 9.267], [9.399, 8.633, 14.242], [10.518, 4.515, 11.854], [9.772, 7.062, 14.081], [0.195, 6.114, 9.513], [8.913, 3.433, 9.843], [1.802, 6.192, 16.247], [1.318, 1.224, 10.645], [7.872, 6.982, 7.648], [10.147, 10.115, 5.547], [5.003, 0.852, 5.311], [3.97, 9.494, 12.056], [0.152, 7.774, 9.737], [0.218, 3.897, 7.567], [4.22, 2.253, 11.105], [0.52, 1.63, 14.8], [9.927, 5.966, 6.131], [1.153, 6.205, 8.13], [5.711, 4.649, 12.556], [7.592, 0.254, 5.321], [10.451, 9.461, 15.127], [3.555, 4.084, 8.075], [8.438, 0.529, 10.983], [3.674, 6.233, 12.531], [3.48, 3.576, 11.7], [3.926, 6.805, 14.068], [6.264, 4.364, 6.316], [4.347, 4.995, 11.729], [0.629, 10.393, 10.062], [9.356, 5.066, 9.367], [4.898, 4.13, 8.988], [7.499, 3.091, 10.514], [6.743, 2.852, 5.866], [3.355, 4.049, 6.449], [0.805, 4.15, 13.197], [0.94, 9.397, 7.699], [4.732, 4.597, 5.761], [8.635, 9.6, 5.848], [7.584, 8.628, 9.759], [4.879, 9.572, 21.635], [6.295, 0.919, 19.398], [8.444, 6.26, 17.679], [6.322, 8.08, 19.65], [4.711, 8.417, 18.299], [7.648, 0.826, 23.395], [2.35, 9.57, 21.429], [1.108, 2.572, 23.017], [7.647, 7.828, 23.406], [3.598, 8.514, 16.692], [7.647, 4.321, 23.401], [5.204, 4.326, 23.443], [1.959, 9.197, 15.896], [5.204, 7.82, 23.446], [4.883, 2.574, 21.63], [8.69, 4.294, 19.627], [1.332, 10.317, 17.327], [9.417, 3.604, 15.496], [3.34, 4.577, 19.716], [4.669, 8.222, 14.169], [6.353, 2.573, 23.024], [10.126, 9.572, 21.638], [4.54, 4.642, 18.176], [5.914, 3.333, 14.884], [7.277, 2.643, 19.344], [5.206, 0.825, 23.446], [7.599, 6.081, 21.446], [6.351, 9.572, 23.027], [4.823, 5.668, 14.827], [0.882, 0.527, 19.744], [5.041, 10.107, 13.643], [1.102, 6.073, 23.02], [10.266, 0.855, 18.111], [9.558, 4.341, 17.596], [7.973, 8.665, 15.017], [3.764, 7.823, 21.914], [6.347, 6.074, 23.027], [1.116, 8.161, 19.324], [8.801, 0.982, 19.641], [9.012, 7.824, 21.928], [2.861, 5.824, 17.443], [7.597, 9.574, 21.442], [7.178, 6.208, 19.312], [4.882, 6.075, 21.627], [10.46, 4.326, 23.448], [8.976, 9.438, 17.879], [2.401, 7.826, 23.393], [6.358, 9.494, 17.511], [10.128, 6.076, 21.634], [2.09, 6.198, 19.433], [9.897, 7.607, 18.192], [3.62, 10.03, 19.086], [3.768, 4.324, 21.912], [6.078, 4.317, 19.441], [0.312, 5.745, 18.634], [2.354, 2.575, 21.429], [3.589, 7.525, 19.764], [2.401, 4.32, 23.386], [7.432, 9.79, 19.346], [3.769, 0.823, 21.912], [9.015, 4.325, 21.926], [10.461, 0.824, 23.446], [10.13, 2.576, 21.634], [1.106, 9.57, 23.019], [8.805, 7.709, 19.846], [9.018, 0.824, 21.924], [2.401, 0.821, 23.383], [5.538, 6.382, 17.98], [7.834, 2.386, 15.389], [2.351, 6.079, 21.433], [10.458, 7.821, 23.45], [7.603, 2.579, 21.44], [7.436, 5.441, 14.383], [8.421, 6.32, 13.231], [1.981, 9.727, 19.549], [7.582, 9.974, 16.222], [7.979, 9.279, 11.476], [7.697, 7.588, 12.327], [4.175, 2.535, 15.489], [0.769, 3.45, 14.862], [6.705, 10.123, 12.473], [7.711, 3.185, 17.396], [0.755, 4.984, 16.101], [8.046, 2.165, 13.344], [0.972, 1.326, 12.172], [10.041, 3.21, 11.016], [8.749, 0.936, 16.439], [7.318, 1.641, 11.82], [4.501, 2.913, 17.209], [5.254, 1.608, 12.134], [0.928, 7.52, 16.651], [2.109, 9.93, 13.985], [10.629, 2.744, 17.888], [2.665, 3.384, 15.102], [0.586, 0.257, 13.644], [6.612, 0.544, 15.124]]}, "run_times": ["melt and quench of 2 cells with the learned potential PET-MAD, 64 runs (168 atoms): 2,078 to 5,121 s each on 4 vCPUs (AMD EPYC, Intel Xeon).", "r²SCAN relaxation, 128 runs (168 atoms): 101 to 669 s each on 16 vCPUs (AMD EPYC, Intel Xeon).", "HSE06 single point, 4 runs (168 atoms): 376 to 597 s each on 16 vCPUs (AMD EPYC)."]}